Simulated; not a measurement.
{"formula": "NaZn4P3", "space_group": "R-3m", "property": "elastic stiffness", "method": {"name": "r²SCAN, from the stresses under strains of about 1% with the atoms relaxed, at 0 K", "program": "dft", "known_error": "In our tests of r²SCAN on semiconductors and insulators without moments, the bulk modulus was typically 6% from the measured one (167 crystals), and the shear modulus 4%, mostly too high (57)."}, "notes": ["The constants are the independent ones, in Voigt's notation, with x along a and y in the plane of a and b.", "The first three moduli are a polycrystal's, as Hill's means of Reuss's and Voigt's bounds, and they give the sound speeds and the Debye temperature. The hydrostatic bulk modulus is a single crystal's, in the limit of zero pressure. The minimum conductivity is Cahill's estimate of what vibrations alone would carry in the same solid fully disordered, at high temperature, and isn't the crystal's.", "An elastically stable crystal can still have unstable vibrations."], "caution": "The crystal's structure or ground state is in some doubt; see the notes after the results.", "values": {"bulk_modulus_GPa": 58.0, "shear_modulus_GPa": 36.5, "young_modulus_GPa": 90.5, "poisson_ratio": 0.24, "elastically_stable": true, "elastic_constants_GPa": {"C11": 150, "C12": 48.2, "C13": 22.9, "C33": 74.0, "C44": 25.0, "C14": 2.0}, "density_g_per_cm3": 4.25, "hydrostatic_bulk_modulus_GPa": 53.5, "bulk_modulus_bounds_GPa": [53.5, 62.5], "shear_modulus_bounds_GPa": [34.1, 38.9], "universal_anisotropy_index": 0.89, "bulk_over_shear_modulus": 1.59, "young_moduli_along_x_y_z_GPa": [131, 131, 68.7], "linear_compressibilities_along_x_y_z_per_TPa": [3.74, 3.74, 11.2], "longitudinal_sound_speed_km_per_s": 5.01, "transverse_sound_speed_km_per_s": 2.93, "mean_sound_speed_km_per_s": 3.25, "debye_temperature_K": 366, "minimum_lattice_thermal_conductivity_W_per_m_K": 0.87}, "structure": {"cell": {"a": 3.993, "c": 32.055}, "sites": [["Na", "3a", 0, 0, 0], ["Zn", "6c", 0, 0, 0.1986], ["Zn", "6c", 0, 0, 0.4062], ["P", "3b", 0, 0, 0.5], ["P", "6c", 0, 0, 0.2722]], "relaxed_in": "r²SCAN", "starting_structure": "a calculated one, made by putting other elements into a structure from the Materials Project or the Crystallography Open Database and relaxing it with the learned potential PET-OMat"}, "ground_state": {"method": "r²SCAN", "program": "dft", "energy_above_hull_meV_per_atom": 0, "magnetic_order": "none"}, "notes_on_the_results": {"notes": ["The remaining notes are on the crystal's structure and ground state.", "Learned potentials relaxed some other structures of this formula and put them higher, and DFT didn't calculate them, so one may still be lower.", "At its size, the gap in r²SCAN is typically 20 to 40% too narrow, by our tests, and can be under half the real one."]}, "run_times": {"this_property": ["r²SCAN relaxation in a fixed cell for the elastic constants, 5 runs (8 atoms, 432 k-points): from 6 s (3 steps) to 24 s (4 steps) on 16 vCPUs, summing to 66 s."]}}